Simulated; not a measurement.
{"formula": "KCeAlS4", "space_group": "P2_1/m", "property": "refractive index and optical absorption", "method": {"name": "r²SCAN+rVV10 by independent particles, moved to HSE06's gap, without excitons, local fields, phonons or spin–orbit coupling", "program": "dft", "known_error": "In our tests on 54 crystals with direct gaps over 1.2 eV, it missed the refractive index measured below the gap by 3% on average, while Abbe numbers were about a quarter too high, and absorption near the edge was often only half the measured."}, "notes": ["The onsets share the error of HSE06's gap. In our three tests on gaps that end in an empty f level, HSE06 without spin–orbit coupling lay 0 to 1.1 eV above the measured optical gap.", "The remaining notes are on the crystal's structure and ground state.", "r²SCAN leaves the 4f electron of trivalent Ce at the Fermi level, which can make an insulator a metal. A partly filled 4f shell has several states in r²SCAN, and a calculation can end in one that is up to 0.1 eV per atom above the lowest."], "caution": "Some of these results are doubtful; see the notes after them.", "structure": {"cell": {"a": 6.526, "b": 6.502, "c": 8.599, "beta": 108.26}, "sites": [["K", "2e", 0.2389, 0.25, 0.4409], ["Ce", "2e", 0.267, 0.25, 0.9439], ["Al", "2e", 0.7268, 0.25, 0.8229], ["S", "2e", 0.9292, 0.25, 0.6604], ["S", "2e", 0.9417, 0.25, 0.0817], ["S", "4f", 0.4897, 0.5079, 0.7884]], "relaxed_in": "r²SCAN+rVV10", "starting_structure": "a calculated one from the Alexandria database"}, "values": {"refractive_index_at_long_wavelengths": 2.58, "electronic_permittivity": 6.64, "refractive_index_at_589_nm": 3.04, "refractive_index_at_589_nm_by_polarisation": {"along c": 2.77, "along b": 3.29, "perpendicular to the bc plane": 3.17}, "birefringence_at_long_wavelengths": 0.343, "birefringence_at_589_nm": 0.527, "abbe_number": null, "onset_of_direct_absorption_at_1_per_μm_eV": 1.33, "onset_above_band_gap_eV": 0.01, "onset_of_direct_absorption_at_10_per_μm_eV": 1.99, "direct_absorption_at_589_nm_per_μm": 19, "efficiency_of_an_ideal_solar_cell_0.5_μm_thick_by_direct_absorption_percent": 33.1}, "ground_state": {"method": "r²SCAN+rVV10", "program": "dft", "energy_above_hull_meV_per_atom": 78, "magnetic_order": "none"}, "notes_on_the_results": {"notes": ["Every transition is moved up by 0.78 eV, which makes the least direct gap 1.32 eV, as in HSE06. That is also its band gap.", "The transition across r²SCAN+rVV10's least direct gap, at Γ, is weak: its Kane energy 2|p|²/m is 0.14 eV, as a mean over polarisations. No transition at that point up to 3.0 eV higher has a mean Kane energy of 1 eV.", "Some polarisation reaches 1 per μm at 1.32 eV, and at 1.78 eV all of them do, a spread of 0.45 eV. The first polarisation lies at 3° from a and the last perpendicular to the ab plane, 87° apart.", "Up to 8 eV, the mean ε₂, smoothed by 0.1 eV, has a peak of 6.4 at 2.4 eV.", "Light of 589 nm lies above the direct gap, so the index there is the real part of a complex one, which we haven't tested and which can change fast with the wavelength. The mean index doesn't rise from 656 nm to 486, where it is 2.89 and 2.33, so it has no Abbe number.", "Sunlight (AM1.5G) offers 35.4 mA/cm² above the band gap of 1.32 eV, of which a film 500 nm thick on a mirror, with no reflection at its front, absorbs 35.0. With only the radiative loss of a perfect absorber with that gap, a film's efficiency would be 33.1%. That is as uncertain as the absorption near the edge.", "The shift exceeds the gap that it corrects, so the strength of the absorption near the edge is uncertain. r²SCAN+rVV10 misplaces the f levels of Ce, so the transitions from or to them are unreliable.", "Spin–orbit coupling, which is left out, narrows the band gap by 0.09 eV, and may move the onsets by as much.", "The remaining notes are on the crystal's structure and ground state.", "At its size, the gap in r²SCAN+rVV10 is typically 20 to 40% too narrow, by our tests, and can be under half the real one.", "Its Ce comes out tetravalent, with no moment, which is doubtful in a compound without N, O, F or Cl: in our tests Ce was trivalent in all 30 such compounds that had a gap and a measured structure, though most of their formulas ask for that. So the real crystal, if it exists, may have moments on Ce, and then a narrower gap or none, whatever the method's usual error."]}, "run_times": {"this_property": ["HSE06 single point with band energies (14 atoms, 48 k-points, bands at 7 k-points): 7.6 min on 16 vCPUs (Intel Xeon).", "r²SCAN+rVV10 single point with independent-particle optics (14 atoms, 96 k-points, 136 bands, k·p interpolation between the k-points): 49 s on 16 vCPUs (Intel Xeon).", "r²SCAN+rVV10 single point with independent-particle optics (14 atoms, 96 k-points, 1 k-point for the optics, 46 empty bands): 26 s on 16 vCPUs (Intel Xeon).", "Together these used 2.4 vCPU-hours."]}}